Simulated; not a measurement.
{"material": "amorphous SiO₂/largely crystalline HfO₂ with an oxide layer of 50% Nd and 50% W", "family": "dipole layers between amorphous silica and largely crystalline hafnia", "design": {"dopant": "W", "codopant": "Nd", "share": 50}, "added_cations_1e14_per_cm2": {"Nd": 3.63, "W": 3.63}, "method": "Learned potentials made this structure. NEP89 quenched the two films, and PET-MAD relaxed them, and then, with every mass set to 25 u, melted the middle of the stack at 5000 K, held it at 3200 K for 4.5 ps, cooled it to 1400 K in 9 ps and then to 100 K, and relaxed it. r²SCAN in our DFT code at 500 eV (PAW, Γ point, dipole correction) then relaxed it for up to 12 steps, towards 0.12 eV/Å. Atoms tagged 0 stayed where the potentials put them, and those tagged 2 moved as one body. The undoped stacks' and crystalline oxides' values were calculated beforehand in our DFT code, with the same PAW files. A threshold shift is the vacuum step of a blank, which is the same stack with a layer of HfO₂, less this stack's. The learned potential is poor for open 4f shells, so it melted La in place of Nd, and only the DFT relaxation tells the two apart. There Nd is trivalent, with its 4f electrons held in the core, so their levels are left out of the gap.", "check_against_measurements": {"summary": "This method missed its check against measured shifts twice. At first, against the stack with no layer, only three of La, Al, Y, Mg and Sc had the right sign, where four were asked. The blank was brought in after that, and Ti, Ta, Sr and three lanthanides were tried, the last with Y standing in for them in the melt. Differences between layers were then 0.32 V off (root mean square), where 0.25 was allowed and predicting no change gives 0.44. Against the blank, ten of the 11 shifts were too negative, and two of the three measured as positive weren't reproduced. The most negative shift was about twice the largest reported for it, and for the four new elements with negative measured shifts, differences were no better than predicting none. So the check supports a large change's direction, and not its size. Most measured doses are unknown, and two values are inferred from abstracts. The other elements, and the gap, thickness and energy, are unchecked.", "properties": {"threshold shift": {"bar": "missed, with differences between layers 0.32 V off, where 0.25 was allowed and predicting no change gives 0.44, and two of three measured positive shifts not reproduced", "least_change_taken_as_resolved": "0.75 V"}}}, "limits": "There is no silicon channel, gate metal or fixed charge, and the layer was put at the interface by hand. The potentials have no explicit long-range electrostatics. PET-MAD's energies favour large dipoles more than r²SCAN's do, so it probably exaggerates differences between layers. The slab's free faces can set its gap. The melt's height is fixed by an assumed volume for each oxide, which the added thickness mostly repeats.", "caution": "Some of these results are doubtful; see the notes after them.", "zero_of_the_shifts": "The blank only adds HfO₂ to HfO₂, which should shift nothing, yet its vacuum step lies 0.26 ± 0.05 V from that of the stack with no layer, for an unknown cause. So the zero of these shifts is unsure by about that much, and those from the blank were mostly more negative than the measured ones.", "cells": 128, "threshold_shift_V": {"mean": -0.322, "standard_error": 0.081}, "added_thickness_angstrom": {"mean": 3.539, "standard_error": 0.025}, "slab_gap_r2SCAN_plus_HSE06_opening_eV": {"mean": 4.178, "standard_error": 0.052}, "energy_per_cation_from_crystalline_oxide_eV": {"mean": -0.326, "standard_error": 0.036}, "single_cells_shifts_V": [0.52, -0.37, 0.06, -0.35, -1.66, -1.81, -0.68, -1.39, -0.17, -1.61, -2.21, -1.06, 0.62, 0.6, 1.26, -0.48, -1.98, -0.88, 0.25, 0.1, -0.46, -0.31, -0.47, 0.11, -0.1, -0.23, 1.5, -0.34, 1.07, 1.18, 1.03, -1.13, -0.85, 1.56, 0.88, 0.62, -1.26, -0.6, 1.58, -0.19, -1.25, -0.7, -0.67, -0.36, -1.03, 0.01, -1.0, 0.89, 0.01, -1.37, -0.72, -0.4, -0.96, 0.3, 0.33, -0.82, -0.23, -0.16, -0.06, -0.21, -0.92, 0.1, 0.25, -0.62, -0.96, -2.15, 0.42, 0.01, -1.06, 0.02, 0.04, -1.95, 1.55, -0.88, 0.9, -1.04, -2.69, -1.44, -1.52, 0.34, -0.84, -0.59, -0.16, -2.49, 0.26, -0.21, -1.05, 0.3, -0.77, -0.36, 0.83, -0.27, 0.05, 0.37, -1.39, -0.67, -0.86, 0.12, -1.46, -0.95, -0.05, 0.13, 0.76, 1.69, 0.72, -0.61, 0.89, -2.21, 0.58, 0.67, -0.05, -0.97, -1.2, 0.27, 0.52, 0.28, -0.46, -1.37, 0.68, -0.39, 0.29, -0.8, 0.35, -0.26, -0.3, -2.13, -0.15, -0.3], "report": "Means over 128 cells, each ± its standard error. Learned potentials melted, quenched and relaxed them, and r²SCAN relaxed their middles further.\nThreshold shift from the blank: −0.32 ± 0.08 V. Single cells scatter by 0.91 V, with quartiles of −0.93, −0.28 and +0.28 V.\nThat is a dipole of −0.12 ± 0.03 D for each added cation, counted positive where the hafnia's side is positive.\nFrom the stack with no layer, the shift would be −0.06 ± 0.09 V. The check against measurements didn't settle which zero is better.\nFormal ionic charges on the same atoms, with no electronic screening, would give +0.38 ± 0.36 V from the blank.\nIn 4 of the cells, HSE06 at fixed atoms moves the shift by +0.01 ± 0.01 V. That isn't included.\nNo measured shift was compared for Nd.\nNo measured shift was compared for W.\nNd: effective coordination number 5.5, with Nd–O bonds of 2.39 Å. Of its oxygens, 31% also bind Si and 44% Hf. Its depths have a standard deviation of 2.2 Å.\nW: effective coordination number 4.4, with W–O bonds of 1.83 Å. Of its oxygens, 14% also bind Si and 46% Hf. Its depths have a standard deviation of 1.5 Å.\nAgainst the stack with no layer, Si–O–Si bridges change by −0.2 ± 0.2 a cell, and oxygens on just one Si by +0.4 ± 0.3. Against the blank, whose HfO₂ itself opens about two bridges, they change by +1.9 ± 0.2 and −3.7 ± 0.3.\nThickness added to the stack with no layer: +3.54 ± 0.02 Å. The melt was held 3.52 Å taller, by an assumed 48.5 Å³ for each added cation with its oxygen, so this thickness mostly repeats an input.\nGap of the whole slab: 4.18 ± 0.05 eV, against 5.09 in the blank. It is r²SCAN's mean of 3.07 eV, plus the 1.11 eV that HSE06 adds in 4 of the cells.\nIn r²SCAN the highest filled state lies 95% on O, with 35% in the two unmelted outer layers. In r²SCAN the lowest empty state lies 53% on W, 39% on O, with 1% in the two unmelted outer layers. A state's shares are as our DFT code divides it among the atoms, and another division would give other shares.\nEnergy to take in a cation from Nd₂O₃ (space group 206, relaxed in r²SCAN in VASP) and WO₃ (space group 14, relaxed in r²SCAN in VASP): −0.33 ± 0.04 eV. It includes what the fast quench leaves in the glass.\nThe learned potential is poor for open 4f shells, so it melted La in place of Nd, and only the DFT relaxation tells the two apart. There Nd is trivalent, with its 4f electrons held in the core, so their levels are left out of the gap.\nr²SCAN's root mean square force on the melted atoms was 0.27 eV/Å before it relaxed them. The largest force left in a cell has a median of 0.11 eV/Å, and is at most 3.08.", "notes_on_the_results": {"known_limit": "Where our DFT code holds a lanthanide's 4f shell in the core, it uses pslibrary's PAW files with an added f projector. That projector was set by agreement with VASP, so a repeat in VASP isn't wholly independent. "}, "run_times": ["melt and quench of 2 cells with the learned potential PET-MAD, 64 runs (170 atoms): 2,180 to 5,684 s each on 4 vCPUs (AMD EPYC, Intel Xeon).", "r²SCAN relaxation in our DFT code, 128 runs (170 atoms): 143 to 1,262 s each on 16 vCPUs (AMD EPYC, Intel Xeon).", "HSE06 single point in our DFT code, 4 runs (170 atoms): 430 to 771 s each on 16 vCPUs (AMD EPYC, Intel Xeon)."]}